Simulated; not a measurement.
{"formula": "RuP2", "space_group": "Pnnm", "property": "an insulator's optical gap, which is its quasiparticle gap less the exciton's binding", "method": {"name": "G₀W₀ with the Wannier–Mott model, starting from the crystal as relaxed in r²SCAN", "program": "dft", "as_run": ["Optical gap by G₀W₀, with the Wannier–Mott model in place of the Bethe–Salpeter equation, in the DFT code, from r²SCAN's states on its structure from r²SCAN. Spin–orbit coupling, phonons and the ions' screening are left out."], "by_quantity": ["optical gap: G₀W₀ and the Wannier–Mott model, for the lowest exciton, which may be dark or indirect; estimated for the indirect exciton, with the direct one at 1.36 eV, and with the binding by the Wannier–Mott model"], "in_general": "The lowest singlet exciton's binding energy is taken off G₀W₀'s gap from r²SCAN, which copper can make 1 eV too low. Spin–orbit coupling, phonons and the ions' screening are left out. The result missed 45 measured optical gaps above 3 eV by 0.4 eV on average, against HSE06's 0.8. It was 0.3 eV too high in d⁰ and f⁰ oxides under 5 eV, probably partly because our basis is incomplete, and averaged 0.3 too low above 5 eV. The DFT code calculates the quasiparticle levels and solves the equation. Our own scripts extrapolate both in k-points and basis, subtract the binding from the gap, and use the Wannier–Mott formula for an exciton that is too wide.", "caveats": ["No parameter was fitted to measurement, but r²SCAN is G₀W₀'s usual start here because it came nearest to measured gaps in tests, which may have included this crystal."]}, "notes": ["Optical gap by G₀W₀, with the Wannier–Mott model in place of the Bethe–Salpeter equation, in the DFT code, from r²SCAN's states on its structure from r²SCAN. Spin–orbit coupling, phonons and the ions' screening are left out."], "structure": {"cell": {"a": 5.116, "b": 5.902, "c": 2.896}, "sites": [["Ru", "2a", 0, 0, 0], ["P", "4g", 0.1628, 0.3736, 0]], "relaxed_in": "r²SCAN", "starting_structure": "a measured one from the Crystallography Open Database"}, "values": {"optical_gap_by_G₀W₀_and_the_Wannier–Mott_model_in_eV": "0.93 (estimated for the indirect exciton, with the direct one at 1.36 eV, and with the binding by the Wannier–Mott model)", "energy_of_the_lowest_direct_exciton_by_G₀W₀_and_the_Wannier–Mott_model_in_eV": 1.36, "excess_of_the_least_direct_gap_over_the_band_gap_by_G₀W₀_before_the_exciton_in_eV": 0.43, "binding_energy_of_the_exciton_that_the_optical_gap_counts_in_eV": "0.02 (by the Wannier–Mott model)", "band_gap_by_G₀W₀_before_the_exciton_in_eV": 0.95, "is_found_to_have_a_dark_or_weak_lowest_exciton_with_no_bright_line_within_0.4_eV_(counted_as_no_if_its_brightness_isn't_calculated)": false}, "notes_on_the_results": {"notes": ["Band gap by G₀W₀: 0.95 eV, indirect, from a point near k = (0.49, 0.5, 0.14) to a point near k = (0, 0, 0.22). The least direct gap is 1.38 eV, at a point near k = (0, 0.25, 0.22). Here k is in the reciprocal axes of the conventional cell.", "The bands' curvature at r²SCAN's least direct gap suggests an exciton with a radius of 20 Å, too wide for the equation's k-meshes, so the equation wasn't tried. The Wannier–Mott model stands in, with r²SCAN's masses and an electronic permittivity of 17.40 by perturbation theory. It gives a binding energy of 0.02 eV. The exciton's brightness isn't calculated.", "Optical gap: 0.93 eV, with a numerical error of about 0.10 eV. That is an estimate of the indirect exciton's energy. Only the direct exciton is calculated, which lies at 1.36 eV, and the indirect one is taken to be bound as strongly. Light makes an indirect exciton only with a phonon, so absorption begins weakly."], "on_the_method": {"caveats": ["The bands' curvature at r²SCAN's least direct gap suggests an exciton with a radius of 20 Å, too wide for the equation's k-meshes, so the equation wasn't tried. The Wannier–Mott model stands in, with r²SCAN's masses and an electronic permittivity of 17.40 by perturbation theory. It gives a binding energy of 0.02 eV.", "Optical gap: 0.93 eV, with a numerical error of about 0.10 eV. That is an estimate of the indirect exciton's energy."], "uncertainty_of_the_calculation": {"optical gap": "0.1 eV"}}}, "run_times": {"this_calculation": ["G₀W₀@r²SCAN quasiparticle energies with their ground state, 6 runs (6 atoms): from 6 s (4 k-points, 225 bands, 100 eV screening cutoff) to 42 s (128 k-points, 225 bands, 100 eV screening cutoff) on 4 vCPUs (Intel Xeon), summing to 2.2 min.", "r²SCAN single point with band energies, 3 runs (6 atoms): from 8 s (270 k-points, bands at 34 k-points) to 9 s (450 k-points, bands at 53 k-points) on 4 vCPUs (Intel Xeon), summing to 25 s.", "r²SCAN DFPT permittivity and Born charges with their ground state (6 atoms, 500 k-points, 720-point k-mesh for the field's response in a reduced basis, 3,400-point k-mesh for the sum of the electric susceptibility): 2.2 min on 16 vCPUs (Intel Xeon).", "Together these used 46 vCPU-minutes."]}}